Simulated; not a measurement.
{"material": "amorphous SiO₂/largely crystalline HfO₂ with an oxide layer of 75% Th and 25% B", "family": "dipole layers between amorphous silica and largely crystalline hafnia", "design": {"dopant": "B", "codopant": "Th", "share": 75}, "added_cations_1e14_per_cm2": {"B": 1.81, "Th": 5.44}, "method": "Learned potentials made this structure. NEP89 quenched the two films, and PET-MAD relaxed them, and then, with every mass set to 25 u, melted the middle of the stack at 5000 K, held it at 3200 K for 4.5 ps, cooled it to 1400 K in 9 ps and then to 100 K, and relaxed it. r²SCAN at 500 eV (PAW, Γ point, dipole correction) then relaxed it for up to 12 steps, towards 0.12 eV/Å. Atoms tagged 0 stayed where the potentials put them, and those tagged 2 moved as one body. The undoped stacks' and crystalline oxides' values were calculated beforehand in the DFT code, with the same PAW files. A threshold shift is the vacuum step of a blank, which is the same stack with a layer of HfO₂, less this stack's.", "check_against_measurements": "This method missed its check: for six elements, differences between mean shifts were 0.32 V off, where 0.25 was allowed and predicting no change gives 0.44. That supports a large change's direction, and not its size. The other quantities are unchecked. No measured shift was compared for B. No measured shift was compared for Th.", "limits": "There is no silicon channel, gate metal or fixed charge, and the layer was put at the interface by hand. The potentials have no explicit long-range electrostatics. PET-MAD's energies favour large dipoles more than r²SCAN's do, so it probably exaggerates differences between layers. The slab's free faces can set its gap. The melt's height is fixed by an assumed volume for each oxide, which the added thickness mostly repeats.", "note": "This is one small glass. Its step scatters from glass to glass by 0.6 to 1.2 V, depending on the layer, so only the mean of many is a prediction. A state's shares are as the DFT code divides it among the atoms, and another division would give other shares.", "zero_of_the_shifts": "The blank only adds HfO₂ to HfO₂, which should shift nothing, yet its vacuum step lies 0.26 ± 0.05 V from that of the stack with no layer, for an unknown cause. So the zero of these shifts is unsure by about that much, and those from the blank were mostly more negative than the measured ones.", "threshold_shift_of_all_cells_V": {"mean": -0.376, "standard_error": 0.064, "cells": 128, "mean_from_the_stack_with_no_layer": -0.111}, "r2SCAN": {"vacuum_step_hafnia_less_silica_eV": -0.262, "slab_gap_eV": 3.909, "highest_filled_state_shares": {"Si": 0.0, "O": 0.96, "Hf": 0.04, "B": 0.0, "Th": 0.0}, "lowest_empty_state_shares": {"Si": 0.01, "O": 0.43, "Hf": 0.19, "B": 0.01, "Th": 0.36}, "threshold_shift_V": -1.83, "largest_force_left_eV_per_angstrom": 0.717, "dopants": {"B": {"effective_coordination_number": 2.99, "oxygen_bond_angstrom": 1.373, "share_of_its_oxygens_on_Si": 0.33, "share_of_its_oxygens_on_Hf": 0.33}, "Th": {"effective_coordination_number": 5.84, "oxygen_bond_angstrom": 2.358, "share_of_its_oxygens_on_Si": 0.37, "share_of_its_oxygens_on_Hf": 0.67}}, "Si_O_Si_bridges": 42, "oxygens_on_one_Si": 12, "O_O_bonds": 0}, "structure_from_the_learned_potentials": {"cell_angstrom": [10.5, 10.5, 30.0], "elements": "Si O Si Si Si O O O O Si O O Si O O O O O Si O O Si O O Si Si O Si O Si O O O O Si O O Si O Si O O O Si Si O Si Si Si O Si O O O Si O O O O O O O O Si O O O O O Si O O O Hf Hf Hf Hf Hf Hf O Hf O Hf O O O O O Hf Hf O O O O Hf O O O Hf O O O O O Hf O O O O Hf Hf Hf Hf O O O O O O O O Hf O Hf O O O Hf O O O O Hf O O O O Hf O Hf O O Hf O O O O B O O Th O O Th O O Th O Th O Th O B O Th O O", "tags": "11110110001110111110001100100110001001000111100100111100011001000011011112122121111121212221122221111212121121221211221111211221112211222222122211111111111111111111111", "positions_angstrom": [[8.569, 7.584, 12.202], [8.812, 4.346, 16.668], [5.807, 6.753, 11.21], [2.318, 7.384, 9.828], [8.864, 7.868, 6.654], [10.297, 2.029, 12.21], [1.498, 6.382, 10.828], [5.533, 2.681, 6.992], [7.373, 4.471, 6.352], [2.384, 2.802, 9.207], [9.244, 6.984, 17.032], [9.091, 3.702, 10.627], [5.568, 4.297, 14.331], [10.433, 10.126, 8.882], [4.755, 10.087, 10.813], [8.784, 1.172, 10.106], [8.727, 8.228, 10.697], [3.313, 1.688, 9.937], [7.818, 7.452, 9.621], [9.747, 3.645, 5.703], [7.304, 3.575, 8.796], [9.928, 2.061, 6.083], [5.479, 5.9, 14.266], [1.917, 9.463, 15.42], [4.35, 5.27, 9.111], [6.373, 3.944, 7.502], [2.637, 8.674, 10.763], [0.784, 9.171, 7.87], [3.167, 4.187, 8.992], [0.829, 6.055, 12.301], [0.91, 4.443, 12.49], [6.188, 0.344, 5.973], [8.029, 0.079, 7.818], [1.421, 7.861, 8.556], [1.156, 2.931, 11.971], [2.064, 2.247, 7.744], [4.922, 0.519, 8.325], [6.144, 2.221, 12.282], [10.311, 8.581, 6.733], [8.949, 4.845, 6.484], [3.718, 6.763, 9.191], [9.759, 6.498, 12.39], [7.11, 6.782, 12.222], [8.531, 4.478, 9.338], [4.721, 0.919, 9.909], [1.906, 10.106, 7.187], [2.13, 1.106, 6.61], [8.994, 2.234, 11.287], [5.07, 1.144, 6.825], [5.334, 5.141, 7.843], [3.892, 9.061, 11.71], [4.689, 7.635, 12.046], [5.74, 1.928, 10.726], [8.03, 5.875, 9.891], [7.746, 10.481, 6.212], [3.649, 1.097, 6.027], [9.071, 6.394, 5.979], [5.214, 5.353, 10.558], [5.823, 3.718, 12.81], [9.815, 1.931, 7.712], [0.899, 1.515, 5.612], [5.595, 1.232, 13.425], [9.45, 4.824, 8.041], [9.256, 0.728, 8.651], [8.181, 7.773, 8.139], [7.981, 8.925, 5.773], [1.522, 6.727, 13.601], [7.787, 1.975, 12.36], [8.751, 1.072, 5.495], [8.826, 5.599, 17.795], [6.253, 7.69, 9.942], [1.243, 3.005, 10.322], [4.207, 3.667, 14.976], [7.001, 9.119, 24.076], [6.162, 9.891, 17.061], [8.751, 6.535, 22.977], [5.249, 1.284, 22.974], [3.728, 5.289, 20.231], [5.249, 6.533, 22.978], [1.416, 1.606, 20.915], [7.252, 4.959, 20.46], [6.173, 0.884, 18.565], [3.545, 4.463, 16.978], [4.801, 2.986, 17.381], [1.748, 10.414, 24.445], [6.865, 3.958, 15.27], [0.004, 5.127, 22.497], [5.593, 8.897, 20.563], [0.0, 9.122, 24.076], [1.749, 6.534, 22.981], [10.496, 10.376, 22.492], [10.172, 5.267, 18.656], [1.68, 5.925, 20.718], [3.498, 10.371, 22.49], [0.0, 3.87, 24.078], [7.001, 2.396, 22.686], [1.747, 2.72, 24.502], [0.455, 10.444, 17.837], [9.325, 8.954, 17.626], [4.386, 5.797, 18.307], [10.413, 2.2, 18.848], [8.751, 7.971, 24.504], [3.159, 0.748, 19.026], [5.249, 10.412, 24.447], [6.921, 10.411, 20.236], [0.001, 7.652, 22.686], [1.734, 9.411, 20.436], [4.3, 10.261, 16.08], [8.748, 10.413, 24.451], [2.632, 10.098, 17.371], [8.751, 1.284, 22.976], [3.5, 9.12, 24.075], [0.185, 0.347, 20.013], [1.75, 7.974, 24.505], [5.168, 0.946, 20.848], [8.552, 3.49, 20.506], [7.002, 10.37, 22.491], [3.499, 7.646, 22.689], [3.415, 7.556, 19.903], [8.676, 6.225, 20.95], [7.382, 5.728, 18.525], [3.762, 9.769, 20.421], [10.499, 2.404, 22.683], [4.579, 2.281, 19.168], [8.625, 8.82, 13.214], [7.001, 7.646, 22.687], [8.747, 5.162, 24.448], [5.399, 7.515, 18.917], [8.776, 0.646, 20.661], [8.189, 10.379, 16.687], [5.25, 2.72, 24.5], [3.496, 5.119, 22.495], [1.273, 7.64, 19.649], [5.498, 6.299, 20.725], [6.997, 5.12, 22.492], [3.499, 2.397, 22.687], [5.248, 5.161, 24.45], [3.498, 3.868, 24.078], [8.751, 2.721, 24.504], [1.747, 1.286, 22.973], [7.317, 8.969, 18.664], [5.25, 7.971, 24.501], [7.0, 3.868, 24.076], [1.75, 5.163, 24.457], [10.17, 8.813, 15.629], [2.894, 3.803, 19.044], [4.34, 9.224, 18.352], [0.589, 9.798, 15.318], [2.314, 1.476, 16.429], [1.531, 4.396, 16.473], [1.113, 6.71, 15.798], [1.611, 7.994, 17.72], [3.283, 6.451, 15.922], [0.259, 2.337, 16.725], [2.32, 2.21, 12.806], [5.779, 7.856, 16.846], [3.504, 1.206, 14.4], [10.002, 8.706, 19.5], [0.164, 3.878, 20.429], [6.469, 9.531, 14.974], [4.759, 7.843, 14.802], [3.625, 9.598, 13.202], [8.05, 3.562, 15.771], [8.664, 2.388, 15.444], [8.273, 0.152, 14.378], [0.114, 0.536, 14.966], [5.268, 3.798, 20.297]]}, "structure_after_r2SCAN": {"cell_angstrom": [10.5, 10.5, 30.0], "elements": "Si O Si Si Si O O O O Si O O Si O O O O O Si O O Si O O Si Si O Si O Si O O O O Si O O Si O Si O O O Si Si O Si Si Si O Si O O O Si O O O O O O O O Si O O O O O Si O O O Hf Hf Hf Hf Hf Hf O Hf O Hf O O O O O Hf Hf O O O O Hf O O O Hf O O O O O Hf O O O O Hf Hf Hf Hf O O O O O O O O Hf O Hf O O O Hf O O O O Hf O O O O Hf O Hf O O Hf O O O O B O O Th O O Th O O Th O Th O Th O B O Th O O", "tags": "11110110001110111110001100100110001001000111100100111100011001000011011112122121111121212221122221111212121121221211221111211221112211222222122211111111111111111111111", "positions_angstrom": [[8.572, 7.468, 12.177], [8.422, 3.897, 16.663], [5.814, 6.725, 11.226], [2.309, 7.357, 9.799], [8.864, 7.868, 6.654], [10.286, 2.076, 12.241], [1.442, 6.326, 10.723], [5.533, 2.681, 6.992], [7.373, 4.471, 6.352], [2.384, 2.802, 9.207], [8.566, 6.545, 16.666], [9.127, 3.712, 10.608], [5.325, 4.255, 14.178], [10.433, 10.126, 8.882], [4.726, 10.056, 10.78], [8.813, 1.176, 10.11], [8.866, 8.031, 10.666], [3.295, 1.668, 9.925], [7.844, 7.405, 9.616], [9.747, 3.645, 5.703], [7.304, 3.575, 8.796], [9.928, 2.061, 6.083], [5.157, 5.828, 14.018], [1.354, 8.913, 15.18], [4.35, 5.27, 9.111], [6.373, 3.944, 7.502], [2.585, 8.646, 10.735], [0.784, 9.171, 7.87], [3.167, 4.187, 8.992], [0.914, 6.035, 12.245], [0.954, 4.434, 12.503], [6.188, 0.344, 5.973], [8.029, 0.079, 7.818], [1.421, 7.861, 8.556], [1.187, 2.903, 11.99], [2.064, 2.247, 7.744], [4.922, 0.519, 8.325], [6.102, 2.179, 12.228], [10.311, 8.581, 6.733], [8.949, 4.845, 6.484], [3.718, 6.763, 9.191], [9.845, 6.499, 12.582], [7.139, 6.623, 12.185], [8.532, 4.46, 9.326], [4.692, 0.893, 9.893], [1.906, 10.106, 7.187], [2.13, 1.106, 6.61], [9.014, 2.25, 11.284], [5.07, 1.144, 6.825], [5.334, 5.141, 7.843], [3.837, 9.056, 11.667], [4.662, 7.644, 11.993], [5.73, 1.882, 10.671], [7.965, 5.828, 9.841], [7.746, 10.481, 6.212], [3.649, 1.097, 6.027], [9.071, 6.394, 5.979], [5.204, 5.347, 10.548], [5.687, 3.656, 12.696], [9.815, 1.931, 7.712], [0.899, 1.515, 5.612], [5.635, 1.142, 13.383], [9.45, 4.824, 8.041], [9.256, 0.728, 8.651], [8.181, 7.773, 8.139], [7.981, 8.925, 5.773], [1.785, 6.755, 13.399], [7.742, 2.04, 12.273], [8.751, 1.072, 5.495], [8.251, 5.282, 17.596], [6.302, 7.697, 9.99], [1.257, 2.994, 10.337], [3.963, 3.58, 14.753], [6.383, 8.349, 23.825], [5.69, 9.345, 16.832], [8.133, 5.764, 22.726], [4.63, 0.513, 22.724], [3.042, 4.582, 19.972], [4.631, 5.762, 22.728], [1.082, 0.573, 20.706], [6.442, 4.349, 20.125], [5.568, 0.31, 18.298], [3.032, 4.03, 16.657], [4.129, 2.252, 16.806], [1.13, 9.644, 24.195], [6.566, 3.907, 15.191], [-0.614, 4.356, 22.247], [4.782, 8.341, 20.216], [-0.618, 8.351, 23.826], [1.131, 5.763, 22.731], [9.878, 9.605, 22.242], [9.624, 5.115, 18.483], [1.004, 5.188, 20.532], [2.879, 9.6, 22.24], [-0.618, 3.099, 23.828], [6.382, 1.626, 22.436], [1.129, 1.949, 24.252], [-0.09, 9.94, 17.617], [8.852, 8.433, 17.341], [4.113, 5.022, 18.006], [9.959, 1.627, 18.75], [8.133, 7.2, 24.253], [2.581, 0.324, 18.652], [4.631, 9.641, 24.197], [6.289, 9.772, 19.995], [-0.618, 6.882, 22.436], [1.169, 8.64, 20.042], [3.769, 9.816, 15.956], [8.129, 9.642, 24.201], [2.003, 9.607, 17.09], [8.133, 0.514, 22.726], [2.882, 8.349, 23.824], [-0.408, -0.355, 19.833], [1.131, 7.203, 24.255], [4.538, 0.398, 20.567], [7.669, 2.876, 19.823], [6.383, 9.599, 22.24], [2.881, 6.875, 22.439], [2.624, 6.502, 19.278], [8.135, 5.319, 20.706], [6.838, 5.368, 18.359], [3.039, 9.431, 20.144], [9.881, 1.633, 22.433], [4.057, 1.701, 18.715], [8.398, 8.792, 13.021], [6.382, 6.876, 22.437], [8.128, 4.391, 24.198], [4.572, 6.921, 18.606], [8.145, 0.023, 20.467], [7.692, 9.901, 16.481], [4.632, 1.949, 24.25], [2.878, 4.348, 22.244], [0.57, 6.851, 19.31], [4.774, 5.669, 20.519], [6.379, 4.35, 22.242], [2.88, 1.626, 22.437], [4.629, 4.39, 24.2], [2.88, 3.098, 23.828], [8.133, 1.95, 24.254], [1.129, 0.515, 22.722], [6.774, 8.485, 18.441], [4.632, 7.2, 24.251], [6.382, 3.097, 23.826], [1.131, 4.392, 24.207], [9.634, 8.294, 15.324], [2.365, 3.237, 18.583], [3.401, 8.567, 18.155], [0.027, 9.31, 15.062], [1.744, 0.989, 16.089], [0.992, 3.945, 16.136], [0.569, 6.231, 15.473], [0.71, 7.413, 17.379], [2.703, 6.019, 15.859], [-0.219, 1.864, 16.595], [2.31, 2.125, 12.817], [5.091, 7.418, 16.646], [3.464, 1.13, 14.505], [9.375, 8.139, 19.251], [-0.798, 3.473, 20.153], [5.897, 9.201, 14.763], [3.986, 7.561, 14.594], [3.456, 9.594, 13.119], [7.639, 3.274, 15.692], [8.129, 2.061, 15.316], [7.689, -0.08, 14.255], [-0.455, 0.08, 14.849], [4.661, 3.144, 19.968]]}, "run_times": ["melt and quench of 2 cells with the learned potential PET-MAD, 64 runs (167 atoms): 2,367 to 5,486 s each on 4 vCPUs (AMD EPYC, Intel Xeon).", "r²SCAN relaxation, 128 runs (167 atoms): 151 to 1,305 s each on 16 vCPUs (AMD EPYC, Intel Xeon).", "HSE06 single point, 4 runs (167 atoms): 779 to 1,494 s each on 16 vCPUs (AMD EPYC, Intel Xeon)."]}